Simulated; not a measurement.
{"formula": "BaYMg17", "space_group": "R3m", "property": "Bader charges", "method": {"name": "r²SCAN, with Bader's analysis of the density", "program": "our DFT code", "known_error": "In our tests on over 100 crystals, our DFT code's and VASP's mean charges of an element differed by 0.01 e in the median, and by about 0.3 e at most, in perchlorates, where our DFT code's match a calculation with all the electrons."}, "notes": ["A Bader charge is not an oxidation state: in a salt it's usually smaller, and in an alloy it also counts how the atoms share the space.", "Our own script averages the atoms' charges, and gives any maximum of the density on a bond between two like atoms of a non-metal or metalloid to those atoms.", "Electrons between the atoms, as in an electride, count as an atom's unless the density has a maximum there."], "caution": "Some of these results are doubtful; see the notes after them.", "structure": {"cell": {"a": 10.401, "c": 15.326}, "sites": [["Ba", "3a", 0, 0, 0.0011], ["Y", "3a", 0, 0, 0.3341], ["Mg", "3a", 0, 0, 0.5622], ["Mg", "3a", 0, 0, 0.7591], ["Mg", "9b", 0.1671, 0.8329, 0.4969], ["Mg", "9b", 0.1692, 0.8308, 0.1487], ["Mg", "9b", 0.1733, 0.8267, 0.8448], ["Mg", "18c", 0.0375, 0.3666, 0.3301]], "relaxed_in": "r²SCAN", "starting_structure": "a calculated one from the Alexandria database"}, "values": {"mean_charges_e": {"Ba": 1.02, "Y": 1.32, "Mg": null}, "mean_basin_volumes_Å3": {"Ba": 31.3, "Y": 25.1, "Mg": 20.2}, "electrons_outside_the_atoms_per_formula_unit": null}, "ground_state": {"method": "r²SCAN", "program": "our DFT code", "energy_above_hull_meV_per_atom": 15, "magnetic_order": "none"}, "notes_on_the_results": {"notes": ["The density has maxima away from the nuclei, whose 7.81 electrons per formula unit belong to no atom.", "Some are so faint that a small change of the density could remove them. Mg has +0.32 e with them and about −0.14 without, so its charge is not settled.", "The basins leave out 17% of the cell, where the density is under 0.001 electrons per bohr³ or belongs to no atom."]}, "run_times": {"this_property": ["Our DFT code, r²SCAN single point with Bader charges (19 atoms, 200 k-points): 52 s on 16 vCPUs (AMD EPYC)."]}}